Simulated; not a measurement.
{"property": "core-level binding energies and their shifts (XPS)", "surface": "Si(100)-(2×1), with one H on each dimer atom", "species": "MoOCl4 (tetrachlorooxomolybdenum), adsorbed whole. Its O is bonded to 1 Si of the surface; 1 of its Cl is bonded to 1 Si of the surface. Within the slab 1 Si–Si and 1 Si–H bonds opened and 1 Si–H bond formed.", "series": ["Core levels after adsorption of compounds of Mo on Si(100)-(2×1), with one H on each dimer atom, changing the ligands", "Core levels after adsorption of MoOCl4 on H-ended (100) faces, changing the semiconductor", "Core levels after adsorption of MoOCl4 on the metals, nitrides and oxides that meet in selective deposition, changing the surface", "Core levels after adsorption of MoOCl4 on Si(100), changing how the surface is ended"], "slab": "The slab was cut from the bulk crystal, with 7 atomic layers and an H-capped back. The lowest 2 layers and their H are held. Here its cell has 56 Si, 24 H, Mo, O and 4 Cl in all, on 1.18 nm², which makes 0.85 of the added species per nm². This is the flat monohydride, whereas a wafer that was last cleaned in HF is rougher and richer in H.", "definition": "A binding energy is the energy that takes one electron out of that atom's core shell, with the other electrons relaxed and the nuclei held, as in the main line of an X-ray photoelectron spectrum (XPS). It counts from the clean face's vacuum level, with the substrate's own lines held where they are on the clean face, as spectra are aligned in practice. A measured spectrum counts from the sample's Fermi level, and so lies several eV lower, so it's the distances between the lines here, the substrate's included, that compare with one. A shift is this line less the other, so that a positive one is a higher binding energy. Its initial-state part is the change in the depth of the shell's Kohn–Sham level without a hole, and its final-state part is the rest, which is negative where the hole is better screened. Satellites, multiplets and vibrations are left out.", "method": "Plane-wave PAW DFT in VASP 6.6.1, in r²SCAN, HSE06 and PBEsol, all on that one structure, with a cutoff of 450 eV, real-space projectors, Gaussian smearing of 0.05 eV, a shifted 2×2 mesh, and the Coulomb kernel cut off across the vacuum. The PAW files are Si_GW, H, Mo_sv, O and Cl_GW. Each energy is the difference of two self-consistent total energies, with and without the hole (ΔSCF). The hole is spherical and has no spin, and the rest of the core is frozen. The runs are spin-polarised, with the total moment held at 2 μB. The electron leaves the slab. Our own classical correction turns the thin slab, with a hole in every cell, into a thick solid with one hole. It treats the hole as a charge in a layered dielectric (after Komsa and Pasquarello, Phys. Rev. Lett. 110, 095505, 2013), whose permittivity is the slab's own answer to a field in r²SCAN. With a hole the bands' fillings are held, with few or no empty bands, so VASP's warnings of too few bands and of their order are expected. The energy is minimised until a step gains under 3 meV, or for at most 21 steps (twice, if those still gain over 30), in PBEsol from the ground state's orbitals, and then in each other functional from the last one's. That aims at the state which grows out of the ground state, though where the hole pulls an empty level down, electrons can drift into it. HSE06 took one point of that mesh, plus r²SCAN's change from there to the whole mesh. Charges are Bader's, from critic2, and count the hole's own. They're only a rough guide to a shift, since a hole makes its atom's basin swell, and the border between two atoms of one element moves easily. So a species' gain of Bader electrons overstates what the hole draws from the slab, most of all where its atom is bonded to the surface. A bond here is a distance within about 0.4 Å of the sum of two covalent radii.", "scale": "", "known_errors": "Our lab check was on bare and ended faces of Si, Ge, diamond and SiC, small organic molecules on Si and Ge, and bare III–V faces. r²SCAN missed 31 measured shifts between two lines of one element in one sample by 0.12 eV on average, or 25% of their mean size (HSE06 by 0.12 eV and PBEsol by 0.14 eV), and by 0.6 at most, and had the right sign in 24 of the 25 of 0.2 eV or more. It missed 6 distances between lines of unlike elements by 0.17 eV on average, or 0.06% (HSE06 by 0.16 eV and PBEsol by 0.24 eV), and by 0.3 at most. In a change of those from one species or surface to another it missed by 0.23 eV, or 25% of the changes' mean size. That met our own marks. It had no case like this one, with such a species on this sort of substrate, so these values' errors may be larger. A transition metal's own line in a compound is less sure: r²SCAN missed 6 measured shifts of Ti, Cr, Fe and Co between gases by 0.45 eV on average, or 18% (HSE06 by 0.30 eV). The scale of Mo is set in a metallic crystal, and carries over to other materials less well. On such scales r²SCAN's binding energies of gases were off from measurements by -0.1 to +0.1 eV for Sn, -1.2 to -0.3 eV for Ti, -1.1 to -0.3 eV for Cr, +0.3 to +0.4 eV for Fe and +0.2 to +0.9 eV for Co (at most 0.3%), and no other element was tested. A distance between such a line and another element's has that error too, and shifts between like compounds should be surer. On the molecules by which we chose the PAW files, r²SCAN's shifts differed on average from those of all-electron PySCF, whose whole core relaxes, by 0.17 eV for Mo (3%; 4 molecules; 0.04 eV in the final-state part alone), 0.09 eV for Cl (3%; 7 molecules; 0.03 eV in the final-state part alone), 0.03 eV for O (2%; 8 molecules; 0.05 eV in the final-state part alone) and 0.18 eV for Si (7%; 6 molecules; 0.11 eV in the final-state part alone). In tests on a few insulators and semiconductors, a line moved by 0.03 eV on average and 0.16 at most with the holes twice as far apart, at the same coverage (21 holes, in PBEsol); by 0.03 eV on average and 0.10 at most with a thicker slab (9 holes, in PBEsol); by 0.01 eV on average and 0.08 at most with a finer k-mesh (15 holes, in PBEsol); by 0.03 eV on average and 0.13 at most with a cutoff of 600 eV and exact projectors (9 holes, in r²SCAN). No shift of a surface species from a free molecule was checked against measurements, and such a one also has the error of the face's vacuum level. The lines are for this coverage, and include the field of the species in the other cells. In three PBEsol tests outside metals, a quarter of the coverage moved a line by 0.14 to 0.37 eV, or 14 to 27% of the species' change to the vacuum level. A line also depends on its structure: bonds 0.02 Å shorter moved one molecule's Hf 4f by 0.22 eV.", "doubts_on_the_structure": ["It counts as whole, but has 1 Mo–Cl bond stretched by over 18%, and so has gone part of the way to a reaction."], "substrate": {"about": "Its own lines are of a hole on one atom near the clean slab's middle, which is only 4 Å under its outermost atoms, moved by their initial-state shifts to the mean of that element's atoms there.", "binding_energy_eV": {"Si 2p3/2": {"r²SCAN": 103.85, "HSE06": 103.91, "PBEsol": 103.99}}, "standard_deviation_of_those_atoms'_levels_in_r²SCAN_eV": {"Si": 0.17}, "electronic_permittivity_in_the_slab's_middle_in_r²SCAN": 11.2, "change_of_the_vacuum_level_from_the_clean_face's_in_r²SCAN_eV": 1.04}, "lines": [{"line": "Mo 3d5/2", "atom": "Mo1", "which_is": "Mo in MoOCl4, bonded to O and 4 Cl", "atoms_like_it_with_itself": 1, "bond_lengths_ang": {"O": [1.9], "Cl": [2.25, 2.27, 2.27, 2.74]}, "height_over_the_clean_face's_outermost_heavy_atom_ang": 3.4, "doubt": "Its energy was slow to settle, probably as electrons drifted into a level that the hole pulls down. So every functional's value may include some or all of that transfer, and a measured line may be split, or lie higher. The atom has a moment, so its measured line is split by the hole's spin, and this is only about the mean of those parts. The functionals differ by over 1 eV, which is far more than usual.", "binding_energy_eV": {"r²SCAN": 235.16, "HSE06": 235.79, "PBEsol": 234.7}, "shifts": [{"from": "free MoOCl4's Mo bonded to O and 4 Cl", "eV": {"r²SCAN": -4.91, "HSE06": -5.0, "PBEsol": -4.83}, "initial-state_part_in_r²SCAN_eV": -3.42, "final-state_part_in_r²SCAN_eV": -1.49}], "in_r²SCAN": {"bader_charge_without_and_with_the_hole_e": [1.91, 1.69], "species'_gain_of_bader_electrons_with_the_hole": 0.35, "moment_without_and_with_the_hole_muB": [1.6, 1.41], "correction_for_the_hole's_images_already_included_eV": 3.01}}, {"line": "Cl 2p3/2", "atom": "Cl2", "which_is": "Cl in MoOCl4, bonded to Mo, and to Si of the surface", "atoms_like_it_with_itself": 1, "bond_lengths_ang": {"Mo": [2.74], "surface Si": [2.15]}, "height_over_the_clean_face's_outermost_heavy_atom_ang": 1.9, "binding_energy_eV": {"r²SCAN": 204.24, "HSE06": 204.25, "PBEsol": 204.17}, "shifts": [{"from": "free MoOCl4's Cl bonded to Mo", "eV": {"r²SCAN": -1.55, "HSE06": -1.59, "PBEsol": -1.64}, "initial-state_part_in_r²SCAN_eV": -0.25, "final-state_part_in_r²SCAN_eV": -1.3}], "in_r²SCAN": {"bader_charge_without_and_with_the_hole_e": [-0.71, -0.04], "species'_gain_of_bader_electrons_with_the_hole": 0.18, "correction_for_the_hole's_images_already_included_eV": 2.88}}, {"line": "O 1s", "atom": "O3", "which_is": "O in MoOCl4, bonded to Mo, and to Si of the surface", "atoms_like_it_with_itself": 1, "bond_lengths_ang": {"Mo": [1.9], "surface Si": [1.67]}, "height_over_the_clean_face's_outermost_heavy_atom_ang": 1.8, "binding_energy_eV": {"r²SCAN": 535.67, "HSE06": 535.62, "PBEsol": 535.77}, "shifts": [{"from": "free MoOCl4's O bonded to Mo", "eV": {"r²SCAN": -3.45, "HSE06": -3.61, "PBEsol": -3.35}, "initial-state_part_in_r²SCAN_eV": -2.32, "final-state_part_in_r²SCAN_eV": -1.13}], "in_r²SCAN": {"bader_charge_without_and_with_the_hole_e": [-1.32, -0.84], "species'_gain_of_bader_electrons_with_the_hole": 0.18, "correction_for_the_hole's_images_already_included_eV": 2.95}}, {"line": "Cl 2p3/2", "atom": "Cl4", "which_is": "Cl in MoOCl4, bonded to Mo", "atoms_like_it_with_itself": 1, "bond_lengths_ang": {"Mo": [2.27]}, "height_over_the_clean_face's_outermost_heavy_atom_ang": 4.3, "binding_energy_eV": {"r²SCAN": 203.04, "HSE06": 203.04, "PBEsol": 203.07}, "shifts": [{"from": "free MoOCl4's Cl bonded to Mo", "eV": {"r²SCAN": -2.75, "HSE06": -2.8, "PBEsol": -2.74}, "initial-state_part_in_r²SCAN_eV": -1.65, "final-state_part_in_r²SCAN_eV": -1.1}], "in_r²SCAN": {"bader_charge_without_and_with_the_hole_e": [-0.5, 0.1], "species'_gain_of_bader_electrons_with_the_hole": 0.16, "correction_for_the_hole's_images_already_included_eV": 3.24}}, {"line": "Cl 2p3/2", "atom": "Cl5", "which_is": "Cl in MoOCl4, bonded to Mo", "atoms_like_it_with_itself": 2, "bond_lengths_ang": {"Mo": [2.25]}, "height_over_the_clean_face's_outermost_heavy_atom_ang": 5.1, "doubt": "Its energy was slow to settle, probably as electrons drifted into a level that the hole pulls down. So every functional's value may include some or all of that transfer, and a measured line may be split, or lie higher. ", "binding_energy_eV": {"r²SCAN": 203.48, "HSE06": 203.51, "PBEsol": 203.49}, "shifts": [{"from": "free MoOCl4's Cl bonded to Mo", "eV": {"r²SCAN": -2.31, "HSE06": -2.33, "PBEsol": -2.32}, "initial-state_part_in_r²SCAN_eV": -1.23, "final-state_part_in_r²SCAN_eV": -1.08}], "in_r²SCAN": {"bader_charge_without_and_with_the_hole_e": [-0.48, 0.11], "species'_gain_of_bader_electrons_with_the_hole": 0.19, "range_of_the_like_atoms'_initial-state_shifts_from_this_one_eV": [0.0, 0.09], "correction_for_the_hole's_images_already_included_eV": 3.31}}, {"line": "Si 2p3/2", "atom": "Si6", "which_is": "surface Si bonded to 2 Si, and to O and Cl of the species", "atoms_like_it_with_itself": 1, "bond_lengths_ang": {"Si": [2.39, 2.39], "species O": [1.67], "species Cl": [2.15]}, "height_over_the_clean_face's_outermost_heavy_atom_ang": 0.6, "binding_energy_eV": {"r²SCAN": 105.77, "HSE06": 105.9, "PBEsol": 105.68}, "shifts": [{"from": "the substrate's own line", "eV": {"r²SCAN": 1.92, "HSE06": 1.99, "PBEsol": 1.69}, "initial-state_part_in_r²SCAN_eV": 1.46, "final-state_part_in_r²SCAN_eV": 0.46}], "in_r²SCAN": {"bader_charge_without_and_with_the_hole_e": [1.25, 0.58], "correction_for_the_hole's_images_already_included_eV": 2.71}}, {"line": "Si 2p3/2", "atom": "Si7", "which_is": "surface Si bonded to H and 3 Si", "atoms_like_it_with_itself": 1, "bond_lengths_ang": {"H": [1.5], "Si": [2.33, 2.35, 2.35]}, "height_over_the_clean_face's_outermost_heavy_atom_ang": -1.4, "binding_energy_eV": {"r²SCAN": 104.0, "HSE06": 104.08, "PBEsol": 104.07}, "shifts": [{"from": "the substrate's own line", "eV": {"r²SCAN": 0.15, "HSE06": 0.17, "PBEsol": 0.08}, "initial-state_part_in_r²SCAN_eV": -0.03, "final-state_part_in_r²SCAN_eV": 0.18}], "in_r²SCAN": {"bader_charge_without_and_with_the_hole_e": [0.5, -0.81], "correction_for_the_hole's_images_already_included_eV": 2.51}}], "agreement_of_the_functionals": {"shifts_whose_sign_they_agree_on": 6, "shifts_whose_sign_they_disagree_on": 0, "other_shifts_within_0.1_eV_of_zero_in_one_or_more": 1, "their_mean_span": "0.14 eV, or 6% of the shifts' mean size"}, "clean_face's_top_atoms'_binding_energies_in_r²SCAN_eV": ["Si bonded to H and 3 Si, 0.0 Å deep: 104.12", "Si bonded to 4 Si, 1.2 Å deep: 103.87"], "structure": {"about": "In Å, with z along the outward normal. The atoms with lines are numbered, and the rest of the species and the slab's nearest atoms follow.", "cell_ang": [[10.872, 0.0, 0.0], [0.0, 10.872, 0.0], [0.0, 0.0, 25.0]], "atoms": ["Mo1 0.00 0.00 0.00", "Cl2 -1.98 -1.17 -1.48", "O3 0.77 -0.76 -1.56", "Cl4 1.90 0.85 0.92", "Cl5 -0.62 -1.36 1.68", "Si6 -0.26 -1.26 -2.77", "Si7 -2.86 -2.46 -4.74", "Cl -1.12 1.95 -0.30", "H -1.87 -1.57 -4.03", "Si -1.45 -3.69 -6.12", "Si -4.24 -0.95 -5.90", "Si -3.67 -4.18 -3.37", "Si 0.04 0.37 -4.49", "Si 0.87 -3.30 -3.31", "H 1.52 1.83 -2.01", "Si 1.86 1.35 -3.37", "H 1.35 -3.83 -2.00", "H 3.90 -0.78 -1.96", "H -1.58 -6.23 -1.96", "H -4.07 -3.74 -2.00", "Si 3.49 -0.42 -3.34", "Si 2.58 -2.24 -4.55", "Si 1.25 -0.97 -6.02"]}, "run_times": ["the ground state of a slab in VASP, in PBEsol and then r²SCAN, with its answer to a field (86 atoms): 995 s on 16 vCPUs (AMD EPYC).", "the ground state of a slab in VASP, in PBEsol and then r²SCAN and then HSE06 (86 atoms): 1,168 s on 16 vCPUs (AMD EPYC).", "a core hole of a slab in VASP, in PBEsol and then r²SCAN, 7 runs (86 atoms): 455 to 945 s each on 16 vCPUs (AMD EPYC, Intel Xeon).", "a core hole of a slab in VASP, in PBEsol and then r²SCAN and then HSE06, 7 runs (86 atoms): 730 to 2,549 s each on 16 vCPUs (AMD EPYC, Intel Xeon)."]}